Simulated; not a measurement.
{"formula": "Li6CuB4O10", "space_group": "P-1", "property": "lattice thermal conductivity", "of": {"temperature_K": 300}, "method": {"name": "the phonons' Boltzmann equation with three-phonon, four-phonon and isotope scattering but none by spins, and wave-like tunnelling between branches, on forces from r²SCAN", "program": "The DFT code, phono3py 4.13 and FourPhonon 1.3, with our own scripts for the force constants", "known_error": "In our test of r²SCAN near 300 K on 44 crystals that are bonded in three dimensions, it lay typically 13% above single crystals' measured values and 50% above polycrystals', and one in ten was off by a factor of 2. None of those was a metal or a magnet, or held hydrogen."}, "notes": ["The crystal is taken as perfectly ordered, and any mixing of its elements on one kind of site, as in a solid solution, would usually lower the conductivity, and greatly if their masses differ widely.", "The conductivity is a mean over directions, for the perfect lattice as it is at 0 K, whether or not that survives to this temperature.", "The force constants were fitted to the forces in 142 randomly displaced supercells, with Born charges found by perturbation theory with PBEsol+U, on the crystal as relaxed in that, with a U of 7 eV on Cu.", "The forces are those of the ferromagnetic state that was calculated, at 0 K. Heat that the spins carry is left out, and so is their scattering of phonons. That scattering would lower the lattice's part, above all where the spins are disordered. In our test at 300 K, MnF₂, MnO and MnTe, and NiO and Fe₂O₃ with a U, came out at 0.7 to 1.4 times their measured conductivities, but Cr₂O₃ at 3.4 times.", "The strongest bonds set the cubic forces' share, which says little of a loosely held atom.", "The carriers' medians are weighted by the heat that each mode carries, and that of the free path needn't be the product of the other two. These medians follow whichever modes still carry the heat, so more scattering can raise them.", "The carriers' speed along a direction is only its part that way, and the figures that name no direction are of the mean.", "Branches are counted from the lowest at each wavevector.", "The phonons' mesh has 325 wavevectors, and a listed mode's share of the heat is that of all its equivalent wavevectors together. The modes nearest Γ also stand for the longer waves that the mesh misses, so their shares, and those of the lowest frequencies, depend on the mesh. The four-phonon rates are sampled at random, so the lifetime and share of a mode that is scattered mostly that way can be far off.", "Tunnelling between branches is in the conductivity, and is left out of the shares of the heat and of the medians.", "An element's sites are numbered in the order in which the structure lists them.", "The heat capacity and the diffusivity too are the vibrations' alone.", "Wavevectors q are in the reciprocal axes of the conventional cell.", "The remaining notes are on the crystal's structure and ground state.", "r²SCAN can choose the wrong magnetic order, or give one to a crystal that really has none."], "caution": "The crystal's structure or ground state is in some doubt; see the notes after the results.", "values": {"conductivity_W_per_m_K": 3.8, "conductivity_by_axis_W_per_m_K": {"a": 4.0, "b": 3.7, "c": 3.6}, "principal_conductivities_W_per_m_K": [2.5, 3.9, 5.0], "isotopically_pure_conductivity_W_per_m_K": 3.9, "conductivity_in_100_nm_grains_W_per_m_K": 3.1, "conductivity_by_axis_within_one_100_nm_grain_W_per_m_K": {"a": 3.2, "b": 2.9, "c": 3.0}, "frequency_below_which_heat_is_carried_in_100_nm_grains_cm-1": {"50%": 89, "90%": 270}, "percent_of_heat_by_the_lowest_three_branches_in_100_nm_grains": 60, "lattice_thermal_diffusivity_mm2_per_s": 1.4, "isochoric_heat_capacity_MJ_per_m3_K": 2.72, "heat_carriers": {"median_free_path_nm": 16, "median_speed_km_per_s": 3.2, "median_lifetime_ps": 4.3, "percent_of_heat_capacity_that_carries_half_the_heat": 0.83}, "heat_carriers_along_the_best_direction": {"median_speed_km_per_s": 2.8, "median_lifetime_ps": 5.7, "percent_of_heat_capacity_that_carries_half_the_heat": 0.41}, "heat_carriers_along_the_worst_direction": {"median_speed_km_per_s": 1.7, "median_lifetime_ps": 2.9, "percent_of_heat_capacity_that_carries_half_the_heat": 1.2}, "frequency_below_which_heat_is_carried_cm-1": {"50%": 70, "90%": 247}, "percent_of_heat_by_frequency_cm-1": {"0 to 50": 30, "50 to 100": 33, "100 to 150": 13, "150 to 200": 7, "200 to 250": 6, "250 to 300": 4, "300 to 350": 1, "over 350": 5}, "percent_of_heat_by_branch": {"1": 24, "2": 25, "3": 19, "4": 4, "5": 4, "6": 2, "7 to 63": 23}, "modes_that_carry_the_most_heat": [{"branch": 2, "at": "q = (1/13, 0, 0)", "equivalent_wavevectors": 2, "frequency_cm-1": 28, "speed_km_per_s": 4.5, "lifetime_ps": 45, "percent_of_heat": 6.2}, {"branch": 3, "at": "q = (1/13, 0, 0)", "equivalent_wavevectors": 2, "frequency_cm-1": 42, "speed_km_per_s": 5.4, "lifetime_ps": 16, "percent_of_heat": 3.2}, {"branch": 1, "at": "q = (1/13, 0, 0)", "equivalent_wavevectors": 2, "frequency_cm-1": 20, "speed_km_per_s": 3.8, "lifetime_ps": 31, "percent_of_heat": 3.0}, {"branch": 2, "at": "q = (1/13, 0, 1/5)", "equivalent_wavevectors": 2, "frequency_cm-1": 45, "speed_km_per_s": 5.3, "lifetime_ps": 17, "percent_of_heat": 2.8}, {"branch": 3, "at": "q = (1/13, 1/5, 0)", "equivalent_wavevectors": 2, "frequency_cm-1": 70, "speed_km_per_s": 6.4, "lifetime_ps": 6.8, "percent_of_heat": 1.9}, {"branch": 3, "at": "q = (0, 0, 1/5)", "equivalent_wavevectors": 2, "frequency_cm-1": 70, "speed_km_per_s": 9.0, "lifetime_ps": 3.6, "percent_of_heat": 1.7}, {"branch": 1, "at": "q = (0, 1/5, 0)", "equivalent_wavevectors": 2, "frequency_cm-1": 26, "speed_km_per_s": 2.6, "lifetime_ps": 25, "percent_of_heat": 1.6}, {"branch": 2, "at": "q = (0, 1/5, 1/5)", "equivalent_wavevectors": 2, "frequency_cm-1": 66, "speed_km_per_s": 5.4, "lifetime_ps": 5.9, "percent_of_heat": 1.4}], "heat_capacity_weighted_anharmonic_linewidth_percent_of_frequency": 3.3, "cubic_forces_at_classical_thermal_displacements_percent_of_harmonic": 15, "four_phonon_percent_of_heat_carrying_phonons_scattering": 27, "tunnelling_percent_of_conductivity": 16}, "structure": {"cell": {"a": 3.285, "b": 6.686, "c": 9.246, "alpha": 78.58, "beta": 90.11, "gamma": 86.31}, "sites": [["Li", "2i", 0.0285, 0.4798, 0.3555], ["Li", "2i", 0.4316, 0.7903, 0.531], ["Li", "2i", 0.4805, 0.6531, 0.1245], ["Cu", "1a", 0, 0, 0], ["B", "2i", 0.1275, 0.1483, 0.6852], ["B", "2i", 0.3769, 0.7771, 0.7886], ["O", "2i", 0.031, 0.2014, 0.816], ["O", "2i", 0.0561, 0.2806, 0.5546], ["O", "2i", 0.328, 0.959, 0.6761], ["O", "2i", 0.3225, 0.7851, 0.9311], ["O", "2i", 0.4707, 0.6066, 0.7326]], "relaxed_in": "r²SCAN", "starting_structure": "a calculated one from the Materials Project"}, "ground_state": {"method": "r²SCAN", "program": "dft", "energy_above_hull_meV_per_atom": 11, "magnetic_order": "ferromagnetic", "kind_of_order_is_decided_in_this_method": false}, "notes_on_the_results": {"notes": ["The direction of the lowest principal value lies 49° from b.", "The conductivity would be 43% higher without four-phonon scattering, and 1% lower in the relaxation-time approximation.", "Our own correction for the longest sound waves, which phono3py's mesh samples poorly, gives 13% of the conductivity.", "The grains' walls are taken to scatter every phonon. The conductivity in grains includes 0.60 W/(m K) of tunnelling, which was calculated again with the walls' scattering added to the modes' widths. The values by axis within one grain include tunnelling.", "Tunnelling isn't calculated again for the mean values without four-phonon scattering and with one isotope of each element, but is held at 0.59 W/(m K).", "By the fitted force constants, the lowest optical mode at Γ is 90 cm⁻¹, moving the atoms mostly along a, with 60% of its kinetic energy on O (26% on O4 and 15% on O2) and 28% on Cu; and the lowest mode of the waves that double the cell, at q = (0, 0, 1/2), is 43 cm⁻¹, moving the atoms mostly along a, with 67% of its kinetic energy on O (23% on O3 and 21% on O2), 19% on Li and 14% on B (10% on B1). A mode can be low because its atoms are heavy, so these shares needn't show which atom is held most loosely.", "A separate calculation of its harmonic spectrum, by frozen waves, found no imaginary mode at its own wavevectors.", "The remaining notes are on the crystal's structure and ground state.", "The magnetic order is undecided, since the lowest states are too close to rank with confidence.", "Without a U, the gap in r²SCAN of a compound with moments on an open d shell can be several times too narrow."]}, "run_times": {"this_property": ["Drawing of randomly displaced supercells: 4 s on 4 vCPUs (AMD EPYC).", "r²SCAN single point, 146 runs (spin-polarised): from 10 s (63 atoms, 10 k-points) to 53 s (105 atoms, 18 k-points) on 16 vCPUs (AMD EPYC), summing to 51 min.", "PBEsol+U single point, 4 runs (21 atoms, spin-polarised): from 11 s (30 k-points, light settings) to 19 s (48 k-points) on 4 vCPUs (AMD EPYC), summing to 58 s.", "PBEsol+U single point (21 atoms, 200 k-points, spin-polarised): 19 s on 16 vCPUs (AMD EPYC).", "PBEsol+U search for the lowest filling of the orbitals, 2 runs (21 atoms, 20 k-points, spin-polarised, light settings): 11 to 14 s each on 4 vCPUs (AMD EPYC).", "PBEsol+U relaxation (21 atoms, 48 k-points, spin-polarised, 6 steps): 16 s on 16 vCPUs (AMD EPYC).", "PBEsol+U single point with band energies, 2 runs (21 atoms, 200 k-points, spin-polarised): 18 s (bands at 180 k-points) and 19 s (bands at 77 k-points) on 16 vCPUs (AMD EPYC).", "PBEsol+U DFPT permittivity and Born charges with their ground state (21 atoms, 96 k-points, further k-points of its own for the field's response, spin-polarised): 38 s on 16 vCPUs (AMD EPYC).", "phono3py and FourPhonon, phonon Boltzmann transport with three-phonon scattering and randomly sampled four-phonon processes, after a fit of force constants to given forces (21 atoms, 325 three-phonon q-points): 12 min on 16 vCPUs (AMD EPYC).", "Together these used 17 vCPU-hours."]}}